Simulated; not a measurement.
{"formula": "YbPd2Sn", "space_group": "Fm-3m", "property": "Mössbauer parameters", "of": {"nucleus": "119Sn"}, "method": {"name": "r²SCAN", "program": "dft", "known_error": "In our tests its isomer shifts missed 27 measured ones by 0.12 mm/s on average, and its splittings were typically a quarter off, and too large for tin(II)."}, "notes": ["The parameters are for atoms at rest. Velocities are for the γ ray of 23.87 keV.", "The hyperfine field rests on the calculated magnetic order, leaves out its orbital and dipolar parts, and isn't given as a value. At Sb in Pd₂MnSb it was 15% too large (Phys. Rev. C 13, OSTI 7362589).", "The isomer shift is against CaSnO₃ or SnO₂, from the density at the nucleus by a straight line that is fitted to the measured shifts of 27 sites. How well it ranks similar crystals hasn't been tested.", "The values leave out spin–orbit coupling.", "The remaining notes are on the crystal's structure and ground state.", "A real form can lie above another if it is made at high pressure or temperature. DFT can also misrank two forms, as r²SCAN puts rutile above anatase, and hcp Co above bcc.", "r²SCAN binds trivalent Yb too weakly, by about 0.6 eV for each Yb atom beyond its usual error, and divalent YbCl₂ by 0.4, in our tests against measurement. It also puts Yb's filled 4f levels too high, which narrows the gap of a compound of divalent Yb or closes it.", "r²SCAN can give a metal moments that are too large, or that the real one lacks, and can choose the wrong order."], "caution": "The crystal's structure or ground state is in some doubt; see the notes after the results.", "structure": {"cell": {"a": 6.716}, "sites": [["Yb", "4a", 0, 0, 0], ["Pd", "8c", 0.25, 0.25, 0.25], ["Sn", "4b", 0.5, 0.5, 0.5]], "relaxed_in": "r²SCAN", "starting_structure": "a measured one from the Crystallography Open Database"}, "values": {"sites": {"Sn": {"isomer_shift_mm_per_s": 1.61, "quadrupole_splitting_mm_per_s": 0, "contact_hyperfine_field_T": null}}}, "ground_state": {"method": "r²SCAN", "program": "dft", "energy_above_hull_meV_per_atom": 17, "magnetic_order": "ferromagnetic", "kind_of_order_is_decided_in_this_method": false}, "notes_on_the_results": {"notes": ["At Sn the calculation gives a contact hyperfine field of −1.9 T, counted as positive along the crystal's net spin moment.", "By Löwdin's projections, Sn's valence shell holds 1.20 s and 2.79 p electrons. These counts move charge from anions to cations, so they compare only between sites with like neighbours, and to about 0.03 electron. In a few test crystals an s electron was worth about +3.6 mm/s of shift, and a p electron −0.4.", "The remaining notes are on the crystal's structure and ground state.", "Its volume ends 8% larger than in the measured structure from which it began, which is beyond the usual error.", "The crystal lies 17 meV per atom above another structure of this formula, one built by analogy with a form of HoPd₂Sn, in space group P6_3/mmc.", "The magnetic order is undecided, since the lowest states are too close to rank with confidence."]}, "run_times": {"this_property": ["r²SCAN single point with electric field gradients (4 atoms, 24×24×24 k-mesh, spin-polarised): 70 s on 16 vCPUs (AMD EPYC).", "r²SCAN single point with electric field gradients (4 atoms, 17×17×17 k-mesh, spin-polarised): 90 s on 4 vCPUs (AMD EPYC).", "r²SCAN single point (4 atoms, 14×14×14 k-mesh, spin-polarised): 59 s on 4 vCPUs (AMD EPYC).", "Together these used 29 vCPU-minutes."]}}